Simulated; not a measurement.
{"defect": "interstitial H", "place": "4.3 Å into the β-Ga₂O₃ from interface 1, β-Ga₂O₃(-201) under amorphous Al₂O₃", "stack": "amorphous Al₂O₃ on β-Ga₂O₃(-201)", "series": ["interstitial H in a stack of amorphous Al₂O₃ on β-Ga₂O₃(-201), by its depth at interface 1, β-Ga₂O₃(-201) under amorphous Al₂O₃"], "model": "The clean cell has 270 atoms and is 10.6 × 10.6 Å in the plane. It repeats 14 Å of β-Ga₂O₃ and 11 Å of amorphous Al₂O₃, with no vacuum. The periodic stack has 14 Å of β-Ga₂O₃(-201), at its own lattice, and 11 Å of amorphous Al₂O₃, with two abrupt interfaces and no hydrogen. The glass was melted and quenched between the crystal's faces, with springs to keep the crystal whole, on the learned potential NEP89, and then annealed on the learned potential PET-MAD, while a restraint kept the layers from polarising along the normal. This one was chosen from 8 that r²SCAN relaxed, by their energies, gaps, built-in fields and odd coordinations. r²SCAN aged it by keeping whichever of 350 local disturbances lowered it, and relaxed its atoms and its period. It keeps a mean in-plane tension of 4 GPa, the interfaces' own included. It is one model of many possible local structures. The Al₂O₃ has partly ordered, following the crystal, with its O in five planes, so it is no true glass, though its band edges are taken as the glass's.", "method": "Plane-wave PAW DFT in our DFT code, with waves that fade out about a cutoff of 510 eV and end at 561, the one k-point (¼, ¼, ¼) and 0.01 eV of Gaussian smearing. The meta-GGA r²SCAN and the screened hybrid HSE06 each relaxed all the atoms, at a fixed lattice. The learned potential PET-MAD, which knows no charge, relaxed 70 starts near this site and proposed 30 forms. Rough neutral single points, and then the relaxed states' orbitals, suggested which charges could be stable with the Fermi level between about 0.0 and 4.4 eV on HSE06's scale below. No charge past ±4 was tried, nor past ±2 in a cell that differs from the clean one only by an O atom or an added H. r²SCAN relaxed the likeliest forms, and some that were built by rule, with the charge +1, 0 or −1. In each charge that it held, it also relaxed any new form among the lowest two that another learned potential found from those forms and 32 or more distortions. That search had two rounds, whose starts and forms are counted together, repeats included. The second had more and other distortions, and handed up to twice as many forms to r²SCAN. HSE06 relaxed the lowest of them and further starts, with the charge +1, 0 or −1. Each charge's lowest state was then solved again, in every functional, with a free spin and a search for lower electronic states. A charge counts only if it stays at the defect. Its periodic images are removed by this study's own solution of Komsa and Pasquarello's model, with a Gaussian charge and a fitted dipole between layers of calculated permittivity, lined up at the far atoms. As a check, HSE06 relaxed each state again in a cell of twice the area, without that search. A layer's band edges are calculated apart, in the same functional on a k-mesh, and lined up by the potential at its inner atoms. They are the bulk material's, and lack a thin layer's confinement, though a monolayer's are those of the lone sheet. A crystal's have r²SCAN's shift from spin–orbit coupling, which nothing else has, and a glass's lie in the tails of its bands. No energy has vibrations or temperature.", "known_errors": "Against 10 measured levels of dangling bonds at Si and SiC under SiO₂, HSE06 was 0.58 eV off on average (28% of the gap). That failed our check, as it did no better between like cases than predicting no change. On Si its +1/0 levels were on average 0.31 eV too low (28%), and its 0/−1 levels 0.13 eV too high (12%). On SiC those of a C adatom over a second-layer C, which may not be the measured centre, were 2.01 eV too high (62%). Against 46 measured levels of main-group defects in bulk crystals, placed in the middle of such stacks' channels, HSE06 gave a value for 43, and was 0.13 eV off on average (7% of the gap). That missed our marks, but beat predicting no change between like cases. Against 24 measured levels of transition metals placed likewise, HSE06 was 0.18 eV off on average (13% of the gap). That passed our check. Against 9 measured levels in insulators, which are less surely assigned, HSE06 gave a value for 7, and was 0.54 eV off on average (8% of the insulator's calculated gap), mostly too low. That missed our marks, but beat predicting no change between like cases. Against 36 measured valence offsets at insulators, HSE06 was 0.73 eV off on average (36% of their size), mostly too low. That missed our marks, but beat predicting no change between like cases. HSE06's isotropic hyperfine couplings were a median of 22% from 9 measured ones. That missed our marks, but beat predicting no change between like cases. This stack's HSE06 barrier for holes from β-Ga₂O₃ into amorphous Al₂O₃, as a mean over its interfaces, is 0.77 eV (14% of the latter layer's calculated gap) under the median of 3 laboratories' measurements, which span 0.8 eV. A 4×4 k-mesh moved r²SCAN's formation energies of seven defects by up to 0.03 eV (about 1%) in a stack on Si that is 12 Å wide, and a Si vacancy's by 0.18 eV (about 5%) in one of 11 Å. The search for forms had one round unless the method says two, and it can miss a lower one, above all in a glass. After one round, a harder search put some charge over 0.1 eV lower in r²SCAN in 18 of 70 random defects, by 0.55 eV on average (19% of those formation energies) and up to 1.3. After two, a third round did so in 8 of 50 others, by 0.47 eV on average (23% of those formation energies) and up to 1.0. A state with fewer than two unpaired electrons had our DFT code's light search for lower electronic states, and its standard one lowered none of 180 such states. In 139 defects, VASP's r²SCAN levels on the same structures differed by 0.02 eV on average (0.8% of the first layer's HSE06 gap).", "notes": ["In HSE06 the valence band of amorphous Al₂O₃ reaches into the gap of β-Ga₂O₃, to 0.69 eV, so a level or a Fermi level under that lies in that band.", "At a level outside the gap of β-Ga₂O₃, one of the two charges would in time give its carrier to those bands. It stays at the defect here, since this thin cell's gap is wider or its own atoms hold it."], "conventions": "Edges, levels and orbitals count from each functional's own valence edge of β-Ga₂O₃, where that layer comes nearest to the defect. A formation energy has the Fermi level there, and exchanges atoms with H₂ molecules. Atoms keep their numbers in the clean stack. The near atoms' places count from the defect's centre, with z across the layers. Each is at its periodic image nearest that, so a bond may cross the cell's edge. An IAO charge is an atom's charge in our DFT code's intrinsic atomic orbitals. A distortion includes any shift of whole layers against each other, which so small a cell can exaggerate.", "band_edges_eV": {"HSE06": {"β-Ga₂O₃": {"valence": 0.0, "conduction": 4.19}, "amorphous Al₂O₃": {"valence": 0.69, "conduction": 6.13}}, "HISS": {"β-Ga₂O₃": {"valence": 0.0, "conduction": 5.35}, "amorphous Al₂O₃": {"valence": 0.75, "conduction": 7.26}}, "TASK": {"β-Ga₂O₃": {"valence": 0.0, "conduction": 4.22}, "amorphous Al₂O₃": {"valence": 0.74, "conduction": 6.86}}, "r²SCAN": {"β-Ga₂O₃": {"valence": 0.0, "conduction": 3.02}, "amorphous Al₂O₃": {"valence": 0.68, "conduction": 5.06}}, "G₀W₀ from HSE06, in the bulk crystal, on HSE06's scale, with no like correction to the defect's levels": {"known_error": "G₀W₀'s edges aren't shown to be better than the hybrids'. It has no vertex terms or vibrations, its gap of Si is 1.41 eV, or 26% over the 1.12 measured at room temperature, and a start from r²SCAN made seven crystals' gaps 6 to 15% narrower.", "β-Ga₂O₃": {"valence": -1.09, "conduction": 4.38}}}, "lowest held charges as the Fermi level rises through the gap of β-Ga₂O₃": {"HSE06": ["+1"], "HISS": ["+1", "−1"], "TASK": ["+1", "−1"], "r²SCAN": ["+1"]}, "charge_transition_levels": [{"charges": "+1/−1", "eV": {"HSE06": 4.36, "HISS": 5.1, "TASK": 3.77, "r²SCAN": 3.43}, "against β-Ga₂O₃": {"over the conduction edge": ["HSE06", "r²SCAN"], "in the gap": ["HISS", "TASK"]}, "in_HSE06": {"both_charges_can_be_the_lowest": true, "mass_weighted_distortion_angstrom_root_u": 4.9, "note": "The two charges differ in their bonds, so the distortion and any relaxation energy include that rebonding, which may have a barrier.", "from the edges of β-Ga₂O₃, eV": {"over_valence": 4.36, "under_conduction": -0.17}, "from the edges of amorphous Al₂O₃, eV": {"over_valence": 3.67, "under_conduction": 1.77}, "eV in a cell of twice the area": 4.36}}], "charge_states": [{"charge": "+1", "formation_energy_eV": {"HSE06": -3.02, "HISS": -3.73, "r²SCAN": -2.1}, "in_HSE06": {"net_spin_moment_mu_B": 0, "atoms": [{"atom": "H271", "bonds_angstrom": {"O103": 0.965}, "iao_charge": 0.38}], "new_bonds_angstrom": {"O103–H271": 0.97}, "largest_move_of_a_host_atom_angstrom": {"within 5 Å": 0.23, "beyond": 0.04}, "included_correction_for_periodic_images_eV": 0.07, "near_atoms_angstrom": {"H271": [0.0, 0.0, 0.0], "O103": [0.31, -0.38, 0.83], "O73": [0.89, 1.13, -1.65], "O79": [-1.24, -0.95, -1.67], "Ga41": [1.56, -1.68, 0.12], "Ga37": [-0.25, 2.39, -0.93], "Ga46": [0.9, 1.33, 2.06], "O111": [-0.31, 2.42, 0.96], "Ga38": [-2.44, 0.24, -0.94], "Ga47": [-1.4, -0.92, 2.03], "O112": [-2.45, 0.33, 0.94], "Ga32": [0.3, -0.4, -2.73], "O63": [1.53, -1.66, -1.71], "O87": [-1.93, 1.92, -1.49], "O106": [2.43, 1.8, 0.96], "O121": [-0.83, 0.84, 3.01], "O105": [-1.92, -2.44, 0.94]}}, "change of HSE06's formation energy in a cell of twice the area, eV": 0.02, "higher_forms_without_the_electronic_search": {"r²SCAN": [{"eV_higher": 0.91, "net_spin_moment_mu_B": 0, "new_bonds_angstrom": {"O111–H271": 1.02}, "broken_bonds_angstrom": {"Ga52–O111": 2.66}}, {"eV_higher": 0.95, "net_spin_moment_mu_B": 0, "new_bonds_angstrom": {"O112–H271": 0.99}, "broken_bonds_angstrom": {"Ga53–O112": 2.54}}]}}, {"charge": "−1", "formation_energy_eV": {"HSE06": 5.7, "HISS": 6.47, "r²SCAN": 4.75}, "in_HSE06": {"net_spin_moment_mu_B": 0, "atoms": [{"atom": "H271", "bonds_angstrom": {"Ga37": 1.673, "Ga38": 1.686}, "bond_angles_degrees": [107.6], "iao_charge": -0.17}], "new_bonds_angstrom": {"Ga37–H271": 1.67, "Ga38–H271": 1.69}, "largest_move_of_a_host_atom_angstrom": {"within 5 Å": 0.24, "beyond": 0.05}, "localised_orbitals": [{"eV": 1.88, "spin": "both", "filling": 1.0, "share_on_the_near_atoms": 0.85, "largest_shares": {"H271": 0.35, "O103": 0.1, "O87": 0.09, "O73": 0.07}}], "included_correction_for_periodic_images_eV": 0.08, "near_atoms_angstrom": {"H271": [-0.72, 0.65, -0.31], "O103": [0.33, -0.44, 1.14], "Ga41": [1.41, -1.56, 0.19], "O73": [0.96, 1.16, -1.81], "Ga37": [-0.32, 2.18, -0.87], "Ga38": [-2.26, 0.29, -0.88], "O79": [-1.29, -1.03, -1.8], "Ga46": [0.86, 1.22, 2.0], "Ga47": [-1.34, -0.92, 1.99], "Ga32": [0.3, -0.41, -2.69], "O111": [-0.32, 2.5, 1.06], "O112": [-2.57, 0.31, 1.04], "O63": [1.51, -1.66, -1.67], "O106": [2.41, 1.78, 0.96], "O105": [-1.93, -2.45, 0.94], "O87": [-2.04, 2.01, -1.62], "O121": [-0.89, 0.86, 3.08]}}, "change of HSE06's formation energy in a cell of twice the area, eV": 0.02, "higher_forms_without_the_electronic_search": {"r²SCAN": [{"eV_higher": 0.07, "net_spin_moment_mu_B": 0, "new_bonds_angstrom": {"Ga36–H271": 1.66, "Ga37–H271": 1.68}}, {"eV_higher": 0.11, "net_spin_moment_mu_B": 0, "new_bonds_angstrom": {"Ga41–H271": 1.67, "Ga42–H271": 1.68}}, {"eV_higher": 0.83, "net_spin_moment_mu_B": 0, "new_bonds_angstrom": {"Ga37–H271": 1.6, "Ga43–H271": 1.62}}, {"eV_higher": 0.86, "net_spin_moment_mu_B": 0, "new_bonds_angstrom": {"Ga38–H271": 1.61, "Ga44–H271": 1.62}}, {"eV_higher": 1.22, "net_spin_moment_mu_B": 0, "new_bonds_angstrom": {"Ga53–H271": 1.53}, "broken_bonds_angstrom": {"Ga53–O111": 2.68, "Ga53–O112": 2.64}}]}}], "charges_tried_and_not_held": {"HSE06": {"0": "an electron lay in the stack's own empty states, wholly or in part"}, "r²SCAN": {"0": "an electron lay in the stack's own empty states, wholly or in part"}}, "agreement_of_the_functionals": {"formation_energies_of_one_sign": "2 of 2"}, "run_times": ["r²SCAN relaxation in our DFT code (270 atoms): 60 s on 16 vCPUs (AMD EPYC).", "search of the defect's forms with the learned potential PET-MAD, 2 runs (271 atoms): 408 to 500 s each on 16 vCPUs (AMD EPYC).", "r²SCAN single point with a search for lower states in our DFT code (270 atoms): 108 s on 16 vCPUs (AMD EPYC).", "r²SCAN rough single points on the proposed forms in our DFT code, 4 runs (271 atoms): 86 to 122 s each on 16 vCPUs (AMD EPYC, Intel Xeon).", "r²SCAN relaxation in our DFT code, 24 runs (271 atoms): 10 to 30 s each on one H100.", "relaxations with a learned potential, and not DFT, 4 runs (271 atoms): 9 to 18 s each on one shared H100.", "r²SCAN single point with a search for lower states in our DFT code, 2 runs (271 atoms): 12 s each on one H100.", "HSE06 relaxation in our DFT code (270 atoms): 278 s on 16 vCPUs (AMD EPYC).", "HSE06 single point with a search for lower states in our DFT code (270 atoms): 558 s on 32 vCPUs (AMD EPYC).", "HSE06 relaxation in our DFT code, 6 runs (271 to 541 atoms): 20 to 51 s each on one H100.", "HSE06 single point with a search for lower states in our DFT code, 2 runs (271 atoms): 38 to 41 s each on one H100.", "HISS single point with a search for lower states in our DFT code, 2 runs (271 atoms): 54 to 83 s each on one H100.", "HISS single point with a search for lower states in our DFT code (270 atoms): 734 s on 32 vCPUs (AMD EPYC).", "TASK single point with a search for lower states in our DFT code, 2 runs (271 atoms): 13 s each on one H100.", "TASK single point with a search for lower states in our DFT code (270 atoms): 107 s on 16 vCPUs (AMD EPYC)."]}